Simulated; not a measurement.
{"formula": "FeNi6Sb", "space_group": "P4/mmm", "property": "Bader charges", "method": {"name": "r²SCAN, with Bader's analysis of the density", "program": "our DFT code", "known_error": "In our tests on over 100 crystals, our DFT code's and VASP's mean charges of an element differed by 0.01 e in the median, and by about 0.3 e at most, in perchlorates, where our DFT code's match a calculation with all the electrons."}, "notes": ["A Bader charge is not an oxidation state: in a salt it's usually smaller, and in an alloy it also counts how the atoms share the space.", "Our own script averages the atoms' charges, and gives any maximum of the density on a bond between two like atoms of a non-metal or metalloid to those atoms.", "Electrons between the atoms, as in an electride, count as an atom's unless the density has a maximum there.", "The values leave out spin–orbit coupling.", "The remaining notes are on the crystal's structure and ground state.", "r²SCAN puts the magnetic metals Cr, Fe and Co too low in energy beside many of their compounds, so one that has been made can seem unstable, most of all where that element is among its competing phases.", "r²SCAN can give a metal moments that are too large, or that the real one lacks, and can choose the wrong order."], "caution": "The crystal's structure or ground state is in some doubt; see the notes after the results.", "values": {"mean_charges_e": {"Fe": 0.54, "Ni": -0.14, "Sb": 0.29}, "mean_basin_volumes_Å3": {"Fe": 10.2, "Ni": 11.3, "Sb": 16.2}}, "structure": {"cell": {"a": 3.622, "c": 7.168}, "sites": [["Fe", "1a", 0, 0, 0], ["Ni", "1c", 0.5, 0.5, 0], ["Ni", "1d", 0.5, 0.5, 0.5], ["Ni", "4i", 0, 0.5, 0.2342], ["Sb", "1b", 0, 0, 0.5]], "relaxed_in": "r²SCAN", "starting_structure": "a calculated one from the Alexandria database"}, "ground_state": {"method": "r²SCAN", "program": "our DFT code", "energy_above_hull_meV_per_atom": 36, "magnetic_order": "antiferromagnetic", "kind_of_order_is_decided_in_this_method": false}, "notes_on_the_results": {"notes": ["The remaining notes are on the crystal's structure and ground state.", "The magnetic order is undecided, since the lowest states are too close to rank with confidence."]}, "run_times": {"this_property": ["Our DFT code, r²SCAN single point with Bader charges (16 atoms, 484 k-points, spin-polarised): 37 s on 16 vCPUs (AMD EPYC)."]}}